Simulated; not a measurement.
{"formula": "CoSb2O3At2", "space_group": "P-1", "property": "relaxed structure and formation energy", "method": {"name": "r²SCAN+rVV10", "program": "our DFT code", "known_error": "On layered crystals in our tests, it missed measured formation enthalpies by 0.08 eV per atom and volumes by 1.9% on average."}, "notes": ["DFT took every step of the relaxation. No distortion of lower symmetry was looked for, except any that an order of spins or orbitals brings, so the crystal may be unstable against one.", "The values with spin–orbit coupling rest on a further run, with no atom moved and the spins started along c. All the others leave it out. In our tests on six compounds, our DFT code and VASP differed by 0.01 eV per atom on average in the coupling's effect on the formation energy.", "The hull is built from a list of measured and predicted phases of these elements, in the same method. Most of those were relaxed by a learned potential and then loosely by DFT, which in a few left the potential's cell as it was.", "A label such as Sb1 counts that element's sites, in the structure's order.", "Our list of phases has no other structure of this formula, so none was compared.", "Nearly all the compounds of At from which the hull is built are copies of like elements' compounds, so a missing competing phase is likelier than usual.", "Spin–orbit coupling, left out unless a result names it, is strong in At. In our r²SCAN tests it raised four astatides' formation energies by 0.2 eV per At atom, lowered KAtF₄'s by as much, and narrowed the astatides' gaps by up to 0.9 eV.", "Astatine has no stable isotope, so this crystal is radioactive.", "Its gap is called direct or indirect in the zone of the magnetic cell, which is twice as large as the crystal's primitive cell and folds its bands.", "Without a U, the gap in r²SCAN+rVV10 of a compound with moments on an open d shell can be several times too narrow.", "With spin–orbit coupling a gap in r²SCAN+rVV10 is usually too narrow, so it needn't be nearer the real one than the gap without.", "r²SCAN+rVV10 can choose the wrong magnetic order, or give one to a crystal that really has none."], "caution": "Some of these results are doubtful; see the notes after them.", "structure": {"cell": {"a": 5.123, "b": 8.522, "c": 9.023, "alpha": 79.4, "beta": 84.38, "gamma": 89.46}, "sites": [["Co", "2i", 0.0542, 0.2536, 0.4945], ["Sb", "2i", 0.4039, 0.9266, 0.6752], ["Sb", "2i", 0.4083, 0.5057, 0.6761], ["O", "2i", 0.2751, 0.7308, 0.6011], ["O", "2i", 0.2805, 0.4401, 0.4819], ["O", "2i", 0.2821, 0.0702, 0.4812], ["At", "2i", 0.1615, 0.81, 0.2088], ["At", "2i", 0.238, 0.3237, 0.1234]], "relaxed_in": "r²SCAN+rVV10", "before_relaxation": {"source": "a guess, made by putting other elements into another crystal's structure, with its cell estimated from like compounds, by learned potentials and a fit to DFT's volumes", "space_group": "P-1", "cell": {"a": 5.216, "b": 8.732, "c": 8.763, "alpha": 85.6, "beta": 82.51, "gamma": 87.24}, "sites": [["Co", "2i", 0.0506, 0.274, 0.4872], ["Sb", "2i", 0.3826, 0.9513, 0.6742], ["Sb", "2i", 0.4151, 0.5235, 0.6813], ["O", "2i", 0.2616, 0.7479, 0.6101], ["O", "2i", 0.2833, 0.4471, 0.4846], ["O", "2i", 0.2933, 0.0805, 0.4764], ["At", "2i", 0.1724, 0.7843, 0.2288], ["At", "2i", 0.2659, 0.3008, 0.1301]]}}, "values": {"formation_energy_eV_per_atom": -0.973, "energy_above_hull_meV_per_atom": 22, "band_gap_eV": 1.81, "gap_is_direct": false, "least_direct_gap_eV": 1.84, "density_g_per_cm3": 6.64, "volume_Å3_per_atom": 24.08, "magnetic_order": "antiferromagnetic", "kind_of_order_is_decided_in_this_method": true, "net_moment_μB_per_formula_unit": 0.0, "formation_energy_with_spin_orbit_eV_per_atom": -0.926, "band_gap_with_spin_orbit_eV": 1.46, "dimensions_of_bonding": 2, "is_polar": false, "nearest_neighbours_Å": {"Co–O": 1.96, "Sb–O": 2.03, "Co–At": 2.75, "Sb–At": 3.21}, "neighbours": {"Co": "3 O at 1.96 Å and 2 At at 2.75 and 3.33 Å [distorted CoO₃At₂ trigonal bipyramid; 2 more O at 3.14 to 3.23 Å]", "Sb1 and Sb2": "3 O at 2.03 to 2.10 Å, 2 At at 3.21 to 3.54 Å, 1 Sb at 3.24 Å and 3 Co at 3.41 to 3.54 Å [more At from 3.83 Å]", "O1, O2 and O3": "1 Co at 1.96 Å and 2 Sb at 2.03 to 2.10 Å", "At1": "1 Co at 2.75 Å and 2 Sb at 3.53 and 3.54 Å", "At2": "2 Sb at 3.21 and 3.22 Å and 1 Co at 3.33 Å"}, "lowest_mixture_of_other_formulas": [{"formula": "Sb3O4At", "space_group": "P2_1/c", "share_of_atoms": 0.436, "formation_energy_eV_per_atom": -1.251, "structure_is_by_analogy": true}, {"formula": "Co3O4", "space_group": "Fd-3m", "share_of_atoms": 0.275, "formation_energy_eV_per_atom": -1.409, "structure_is_from": "the Materials Project"}, {"formula": "SbAt3", "space_group": "R-3", "share_of_atoms": 0.261, "formation_energy_eV_per_atom": -0.224, "structure_is_by_analogy": true}, {"formula": "CoSb3", "space_group": "Im-3", "share_of_atoms": 0.029, "formation_energy_eV_per_atom": -0.152, "structure_is_from": "the Materials Project"}], "energy_above_that_mixture_meV_per_atom": 22}, "notes_on_the_results": {"notes": ["Through its 3 O, Co shares corners with 6 Sb. Through its 3 O, each Sb shares an edge with 1 Sb, and corners with 3 Co and 1 Sb (Sb–O–Sb 122°). That count leaves out At.", "The strongest bonds, judged by their lengths, form layers, and the shortest contact between those is Sb–At at 4.06 Å.", "The formation energy is relative to ferromagnetic fcc Co (lower in r²SCAN+rVV10 than its usual form), rhombohedral Sb, O₂ molecules and solid At₂ (a calculated form, as the solid has never been made).", "Its band edges weren't searched for again with spin–orbit coupling, so its gap with that may be too wide."]}, "run_times": {"relaxation_and_ground_state": ["Our DFT code, r²SCAN+rVV10 single point, 21 runs (spin-polarised): from 13 s (16 atoms, 24 k-points, light settings) to 34 s (32 atoms, 18 k-points, light settings) on 16 vCPUs (AMD EPYC), summing to 7.4 min.", "Our DFT code, r²SCAN+rVV10 single point (16 atoms, 24 k-points, light settings): 15 s on 4 vCPUs (AMD EPYC).", "Our DFT code, r²SCAN+rVV10 relaxation, unconverged (16 atoms, 32 k-points, spin-polarised, 30 steps): 7.6 min on 16 vCPUs (AMD EPYC).", "Our DFT code, r²SCAN+rVV10 relaxation, 5 runs (spin-polarised): from 48 s (16 atoms, 24 k-points, 3 steps) to 4.6 min (32 atoms, 60 k-points, 4 steps) on 16 vCPUs (AMD EPYC), summing to 13 min.", "Our DFT code, r²SCAN+rVV10 single point with band energies, 4 runs (32 atoms, spin-polarised): from 53 s (8 k-points, bands at 14 k-points) to 4.0 min (60 k-points, bands at 30 k-points) on 16 vCPUs, summing to 11 min.", "Our DFT code, r²SCAN+rVV10+SOC single point with band energies (32 atoms, 8 k-points, bands at 14 k-points): 17 min on 16 vCPUs (Intel Xeon).", "Together these used 15 vCPU-hours."]}}